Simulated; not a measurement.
{"formula": "CsNiRuBr6", "space_group": "P312", "property": "effective masses", "method": {"name": "r²SCAN+U+rVV10 without spin–orbit coupling or phonons, as the bare bands' conductivity masses, averaged over each edge's carriers at 300 K", "program": "The DFT code and BoltzTraP2 26.3.1"}, "notes": ["A carrier's mass is the harmonic mean over directions.", "The distance to the next band is the least at one k-point, among the states within 0.1 eV of the edge.", "The masses are averaged over magnetic domains.", "The moments are held in their order, which a real crystal may have lost at 300 K. Another order, even of nearly the same energy, can halve or double a heavy mass.", "Values are capped at 50 mₑ. A heavier mass is only rough, and the interpolation's noise can make it far too light.", "These masses can depend strongly on the U, and with the same U two codes differed by a quarter in one of our tests. Real carriers in such a crystal may hop as small polarons, which are left out.", "The remaining notes are on the crystal's structure and ground state.", "r²SCAN+U+rVV10 can choose the wrong magnetic order, or give one to a crystal that really has none."], "caution": "Some of these results are doubtful; see the notes after them.", "values": {"electron_mass_mₑ": 21, "electron_masses_by_direction_mₑ": {"in the ab plane": 15, "along c": "over 50"}, "electron_density_of_states_mass_mₑ": 8.7, "effective_density_of_conduction_states_at_300_K_per_cm3": 6.4e+20, "distance_to_the_next_conduction_band_of_its_spin_eV": 1.15, "hole_mass_mₑ": 11, "hole_masses_by_direction_mₑ": {"in the ab plane": 8.6, "along c": 32}, "hole_density_of_states_mass_mₑ": 8.9, "effective_density_of_valence_states_at_300_K_per_cm3": 6.6e+20, "distance_to_the_next_valence_band_of_its_spin_eV": 0.01}, "structure": {"cell": {"a": 6.507, "c": 8.192}, "sites": [["Cs", "1a", 0, 0, 0], ["Ni", "1d", "1/3", "2/3", 0.5], ["Ru", "1f", "2/3", "1/3", 0.5], ["Br", "6l", 0.3652, 0.0047, 0.3243]], "relaxed_in": "r²SCAN+U+rVV10 (U = 2.4 eV on Ni)", "starting_structure": "a calculated one from the Alexandria database"}, "ground_state": {"method": "r²SCAN+U+rVV10", "program": "dft", "energy_above_hull_meV_per_atom": 70, "magnetic_order": "antiferromagnetic"}, "notes_on_the_results": {"notes": ["Electrons: 15.2 mₑ in the ab plane and 120 along c, with a harmonic mean of 21.5. Their density-of-states mass, with all bands and valleys, is 8.67 mₑ. At the edge's own wavevector, the next band of its spin lies 1.23 eV higher. Among the states within 0.1 eV of the edge, that vertical distance falls to about 1.15 eV.", "The gap of these bands, 0.60 eV, is well under HSE06's, 1.96, but HSE06 can overstate the gaps of such compounds, so either may be the nearer.", "The magnetic cell is twice as large as the crystal's primitive cell. That folds the bands, so the next band can be the same one, brought from another wavevector.", "The remaining notes are on the crystal's structure and ground state.", "In its magnetic order, a distortion strains the crystal by up to 0.4% and shifts atoms by up to 0.03 Å, which is averaged out in the structure that is given.", "The crystal has moments on Ru, which has no U, and in our tests on such compounds the gap in r²SCAN+U+rVV10 was typically a third of HSE06's.", "The ground state leaves out spin–orbit coupling, which is strong on Ru, and can change or remove the moments, and with them the order and any gap."], "on_the_method": {"known_error": "We have no test on magnets or on bands as narrow as its electrons' and holes', whose masses depend strongly on the functional and the U, and whose real carriers often hop as small polarons."}}, "run_times": {"this_property": ["r²SCAN+U+rVV10 single point with band energies, 4 runs (18 atoms, 72 k-points, spin-polarised): from 54 s (bands at 33 k-points) to 4.7 min (bands at 320 k-points) on 16 vCPUs (Intel Xeon), summing to 12 min.", "BoltzTraP2, band interpolation and Boltzmann transport (18 atoms, 10 bands, 181 irreducible k-points): 4 s on 4 vCPUs (AMD EPYC).", "Together these used 3.3 vCPU-hours."]}}